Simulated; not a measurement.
{"formula": "Sc7As2Te2", "space_group": "Imm2", "property": "electric field gradients and quadrupole couplings", "method": {"name": "r²SCAN", "program": "dft", "known_error": "In our tests on 74 crystals, 83 quadrupole couplings of various elements lay typically 10% from the measured ones, and within 25% four times in five, though small ones can be far off."}, "notes": ["The gradients are for atoms at rest. Vzz is the tensor's principal value of largest size. A coupling is the size of eQVzz/h, for the isotope's tabulated quadrupole moment Q (Stone, IAEA, INDC(NDS)-0833, 2021). A site's number counts its element's sites in the structure's order.", "Spin–orbit coupling is left out, which can move the gradients at and beside Te. In our tests it moved some heavy elements' by next to nothing, and Bi's in Bi₂Se₃ by over half."], "caution": "Some of these results are doubtful; see the notes after them.", "structure": {"cell": {"a": 3.869, "b": 14.365, "c": 8.75}, "sites": [["Sc", "2a", 0, 0, 0], ["Sc", "4d", 0, 0.1259, 0.4087], ["Sc", "4d", 0, 0.3182, 0.6157], ["Sc", "4d", 0, 0.3434, 0.2389], ["As", "4d", 0, 0.243, 0.9218], ["Te", "2a", 0, 0, 0.6688], ["Te", "2b", 0, 0.5, 0.7595]], "relaxed_in": "r²SCAN", "starting_structure": "a calculated one from the Alexandria database"}, "values": {"sites": {"Sc1": {"Vzz_1e21_V_per_m2": -1.76, "asymmetry": 0.83, "isotope": "45Sc", "quadrupole_coupling_size_MHz": 9.34, "highest_NQR_line_MHz": 1.85}, "Sc2": {"Vzz_1e21_V_per_m2": 1.92, "asymmetry": 0.36, "isotope": "45Sc", "quadrupole_coupling_size_MHz": 10.2, "highest_NQR_line_MHz": 2.16}, "Sc3": {"Vzz_1e21_V_per_m2": 1.03, "asymmetry": 0.67, "isotope": "45Sc", "quadrupole_coupling_size_MHz": 5.5, "highest_NQR_line_MHz": 1.12}, "Sc4": {"Vzz_1e21_V_per_m2": 0.82, "asymmetry": 0.62, "isotope": "45Sc", "quadrupole_coupling_size_MHz": 4.37, "highest_NQR_line_MHz": 0.9}, "As": {"Vzz_1e21_V_per_m2": -7.26, "asymmetry": 0.6, "Vzz_axis": "along a", "isotope": "75As", "quadrupole_coupling_size_MHz": 54.6, "highest_NQR_line_MHz": 28.9}, "Te1": {"Vzz_1e21_V_per_m2": 8.01, "asymmetry": 0.55}, "Te2": {"Vzz_1e21_V_per_m2": 2.66, "asymmetry": 0.42}}}, "ground_state": {"method": "r²SCAN", "program": "dft", "energy_above_hull_meV_per_atom": 59, "magnetic_order": "none"}, "notes_on_the_results": {"notes": ["By Löwdin's projections, As's p orbital along the axis of Vzz holds 1.38 electrons, and the two across it 1.37 each on average. These counts move charge from anions to cations, so they compare only between sites with like neighbours, and to about 0.03 electron. In our tests an imbalance of under 0.2 electron followed the gradient poorly.", "At Sc1, Sc2, Sc3, Sc4, Te1 and Te2, a coarser mesh of k-points may change the gradient by up to a quarter, or by 0.04 × 10²¹ V/m² where it is small.", "Where the asymmetry is near 1, Vzz's sign and axis say little."]}, "run_times": {"this_property": ["r²SCAN single point with electric field gradients, 2 runs (11 atoms): 17 s (400 k-points) and 26 s (864 k-points) on 16 vCPUs (AMD EPYC).", "r²SCAN single point (11 atoms, 400 k-points): 23 s on 16 vCPUs (AMD EPYC).", "Together these used 18 vCPU-minutes."]}}